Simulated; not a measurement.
{"formula": "Na2V(SO4)F3", "space_group": "P-1", "property": "magnetic ground state among collinear orders", "method": {"name": "r²SCAN+U (U = 1 eV on V)", "program": "dft", "known_error": "On oxides and halides with a U in our tests, it told rightly whether a magnet has a net moment or is an antiferromagnet in 158 of 184, missed measured ordered moments by 0.3 μB on average, and gave an order to 10 of 11 that really have none. Its competing phases and elements may have used one too. Put on one zero, their energies agreed within 0.13 meV per atom in nine of ten, but about one magnetic run in fifty ended in another state."}, "notes": ["The moments are spins alone, and a site's is that within a sphere whose radius is about 0.4 of its atom's shortest bond.", "A label such as V1 counts that element's sites, in the structure's order.", "In our tests on oxides, the gap in r²SCAN with a U missed measured ones by 0.5 eV on average, and was about as often too wide as too narrow."], "caution": "Some of these results are doubtful; see the notes after them.", "structure": {"cell": {"a": 6.336, "b": 6.408, "c": 7.411, "alpha": 66, "beta": 89.4, "gamma": 85.65}, "sites": [["Na", "2i", 0.2945, 0.3191, 0.2004], ["Na", "2i", 0.4647, 0.2244, 0.7139], ["V", "1a", 0, 0, 0], ["V", "1g", 0, 0.5, 0.5], ["S", "2i", 0.228, 0.7084, 0.7735], ["O", "2i", 0.0472, 0.7068, 0.6466], ["O", "2i", 0.1276, 0.7335, 0.9508], ["O", "2i", 0.3593, 0.8965, 0.6683], ["O", "2i", 0.355, 0.4885, 0.8491], ["F", "2i", 0.0781, 0.2263, 0.7333], ["F", "2i", 0.2651, 0.0218, 0.1066], ["F", "2i", 0.2871, 0.4956, 0.4231]], "relaxed_in": "r²SCAN+U (U = 1 eV on V)", "starting_structure": "a calculated one from the Materials Cloud three-dimensional crystals database, as copied in the data set Massive Atomic Diversity"}, "values": {"magnetic_order": "ferrimagnetic", "kind_of_order_is_decided_in_this_method": true, "net_moment_μB_per_formula_unit": 0.0, "site_moments_μB": {"V1": 1.52, "V2": -1.5}, "list_of_orders": [{"order": "spins opposed in all of the V1–V2 pairs at 3.79 Å, none at 5.80 Å, none of the V1–V1 pairs at 6.34 Å and all at 6.41 Å", "energy_meV_per_magnetic_atom": -5.5}, {"order": "spins opposed in all of the V1–V2 pairs at 3.79 Å, none at 5.80 Å, all of the V1–V1 pairs at 6.34 Å and all at 6.41 Å", "energy_meV_per_magnetic_atom": -5.5}, {"order": "the ground state's order (spins opposed in all of the V1–V2 pairs at 3.79 Å, all at 5.80 Å, none of the V1–V1 pairs at 6.34 Å and none at 6.41 Å)", "energy_meV_per_magnetic_atom": -5.0}, {"order": "parallel spins", "energy_meV_per_magnetic_atom": 0}]}, "ground_state": {"method": "r²SCAN+U", "program": "dft", "energy_above_hull_meV_per_atom": 0}, "notes_on_the_results": {"notes": ["By their coarse meshes of k-points, the list's energies can be several meV off.", "Its opposed V moments are equal, as in an antiferromagnet, and it counts as ferrimagnetic only because no symmetry relates their sites. Spins are opposed in all of the V1–V2 pairs at 3.79 Å. The pairs that F bridges at over 140° are V–F–V at 3.79 Å (149°), all opposed.", "No state is clearly lower than this one, of those found from 13 collinear starts. The list's distances and energies, per V, are from rougher runs with fewer k-points, on the structure relaxed from parallel spins. With the full k-points, and relaxed only where that promised a gain, this state lies 5.0 meV per V below parallel spins. Relaxing this order promised next to no gain, so its structure is the one to which the parallel start relaxed. The list leaves out further states, from −5.0 up.", "The electrons with a U may settle in several states, and this is the lowest that a search found in this cell."]}}